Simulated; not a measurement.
{"formula": "GePS", "space_group": "Pnna", "property": "spin–orbit splittings at the band edges", "method": {"name": "r²SCAN with spin–orbit coupling", "program": "dft", "known_error": "In our tests on 11 semiconductors with no atom heavier than tellurium, r²SCAN's split-off energies were typically 5% under the measured ones (in Carrier and Wei, arXiv:cond-mat/0403409), while its gaps are usually too narrow, and its spin splittings have had only one test against measurement (Sakano et al., arXiv:1205.3005)."}, "notes": ["The bands, and so the gap, were made self-consistent with spin–orbit coupling, with no atom moved.", "The crystal has an inversion, which with time reversal keeps every level twofold, so no band's spins are split.", "Coordinates of k are in the reciprocal axes of the conventional cell.", "The remaining notes are on the crystal's structure and ground state.", "The gap in r²SCAN+rVV10 is typically 20 to 30% too narrow, by our tests."], "structure": {"cell": {"a": 4.857, "b": 9.742, "c": 11.387}, "sites": [["Ge", "4c", 0.25, 0, 0.2337], ["Ge", "4d", 0.701, 0.25, 0.25], ["P", "8e", 0.0892, 0.5808, 0.8665], ["S", "8e", 0.0759, 0.6569, 0.3862]], "relaxed_in": "r²SCAN+rVV10", "starting_structure": "a guess, made by putting other elements into another crystal's structure, and relaxing or resizing it with learned potentials"}, "values": {"r²SCAN_gap_without_the_coupling_eV": 1.95, "r²SCAN_gap_with_the_coupling_eV": 1.95, "valence_top_at": "near k = (0.33, 0, 0)", "conduction_bottom_at": "near k = (0.08, 0, 0)", "valence_spin_splitting_meV": 0, "valence_spin_splitting_coefficient_α_eV_Å": 0, "conduction_spin_splitting_meV": 0, "conduction_spin_splitting_coefficient_α_eV_Å": 0}, "ground_state": {"method": "r²SCAN+rVV10", "program": "dft", "energy_above_hull_meV_per_atom": 0, "magnetic_order": "none"}, "notes_on_the_results": {"notes": ["Without the coupling, neither edge is a threefold level that lies clear of the other bands, so no split-off energy is given."]}, "run_times": {"this_property": ["r²SCAN single point (24 atoms, 16 k-points): 9 s on 4 vCPUs (AMD EPYC).", "r²SCAN single point (24 atoms, 72 k-points): 10 s on 16 vCPUs (AMD EPYC).", "r²SCAN single point with band energies, 2 runs (24 atoms, 16 k-points): 10 s (bands at 28 k-points) and 17 s (bands at 59 k-points) on 16 vCPUs (AMD EPYC).", "r²SCAN single point with band energies (24 atoms, 16 k-points, bands at 7 k-points): 15 s on 4 vCPUs (AMD EPYC).", "r²SCAN+SOC single point with band energies (24 atoms, 16 k-points, with a search for the band edges over many further k-points): 27 s on 16 vCPUs (AMD EPYC).", "Together these used 19 vCPU-minutes."]}}